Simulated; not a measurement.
{"formula": "PtS2", "space_group": "R-3m", "property": "point defect", "of": {"defect": "O on S's site"}, "method": {"name": "HSE06 supercell at one k-point, with the atoms held where r²SCAN+rVV10 left them after a search in PBEsol, and corrected for its size", "program": "VASP 6.6.1, with our DFT code for the band gap and the permittivities, and pydefect 0.10.1 for the correction"}, "notes": ["Charges from +2 to −2 were calculated, in a supercell of 48 atoms whose images lie 10.2 Å apart. There, at one mean-value k-point, away from Γ, VASP relaxed 14 defect structures with PBEsol, and then, with r²SCAN+rVV10, the best at each charge that the defect held. A relaxation stops, often at its first step in the second functional, once it is predicted to gain under 4 meV more in the first or 8 meV in the second, and that gain is counted. One that runs out of steps may have up to 50 meV left. The size correction (after Kumagai and Oba) uses a static permittivity of 4.1 to 13.3 by axis.", "An electron that might trap itself beside it wasn't sought. Only the nearest neighbours are listed, so longer bonds may be left out.", "The remaining notes are on the crystal's structure and ground state.", "The gap in r²SCAN+rVV10 is typically 20 to 30% too narrow, by our tests."], "structure": {"cell": {"a": 3.523, "c": 18.561}, "sites": [["Pt", "3a", 0, 0, 0], ["S", "6c", 0, 0, 0.4005]], "relaxed_in": "r²SCAN+rVV10", "starting_structure": "a calculated one from the Alexandria database"}, "values": {"host_band_gap_eV": 2.07, "stable_charges": [0], "transition_levels": []}, "ground_state": {"method": "r²SCAN+rVV10", "program": "our DFT code", "energy_above_hull_meV_per_atom": 38, "magnetic_order": "none"}, "notes_on_the_results": {"notes": ["VASP then ran HSE06 on two of the defect's structures and on the perfect cell, with the atoms held. Those are the states that were stable in r²SCAN or might become so, and the hybrid hasn't tested any other charge. The valence-band top is the perfect cell's highest level, moved by r²SCAN's step from its k-point to the true top, and the gap of 2.1 eV is HSE06's by our DFT code. These values leave out spin–orbit coupling, which widens the ground state's gap by 0.03 eV.", "The defect is neutral at every Fermi level, with no level found in the gap. No positive state was found to be stable in the gap. No negative state was found to be stable in the gap (though the crossing (0/−1) lies only 0.30 eV inside the conduction band).", "Counting from the valence-band top, the study from r²SCAN+rVV10's energies, in the same gap, has no level in the gap.", "At a charge of 0, it has 3 Pt at 2.16 Å, where S had 3 Pt at 2.39 Å, and lies 0.4 Å off the site.", "The remaining notes are on the crystal's structure and ground state.", "The crystal lies 38 meV per atom above another structure of this formula, a measured one (COD 1541044) in space group P-3m1."], "on_the_method": {"known_error": "This sort of defect wasn't checked systematically, but donors' levels deeper than 0.1 eV were 0.3 eV from measured ones on average, and anion vacancies' 0.5 eV."}}, "run_times": {"this_property": ["Our DFT code, r²SCAN single point, 2 runs (3 atoms): 3 s (196 k-points) and 5 s (578 k-points) on 4 vCPUs (AMD EPYC).", "Our DFT code, r²SCAN single point with band energies, 3 runs (3 atoms, 196 k-points): from 3 s (bands at 100 k-points) to 5 s (bands at 70 k-points) on 4 vCPUs (AMD EPYC), summing to 11 s.", "Our DFT code, HSE06 single point with band energies (3 atoms, 196 k-points, bands at 6 k-points): 31 s on 16 vCPUs (AMD EPYC).", "Our DFT code, r²SCAN single point with band energies (3 atoms, 256 k-points, bands at 4 k-points): 5 s on 4 vCPUs (AMD EPYC).", "Our DFT code, r²SCAN DFPT Γ-point phonons, permittivity and Born charges with their ground state (3 atoms, 256 k-points, further k-points of its own for the field's response): 29 s on 4 vCPUs (AMD EPYC).", "pydefect, finite-size charge corrections, 16 runs: 2 to 3 s each on 4 vCPUs, summing to 34 s.", "Its runs, timed or not, include those on the perfect crystal, and the semilocal search for the defect's structures."]}}